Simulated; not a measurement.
{"formula": "Sc3InO", "space_group": "Cm", "property": "relaxed structure and formation energy", "method": {"name": "r²SCAN", "program": "dft", "known_error": "On compounds other than oxides and halides in our tests, it missed measured formation enthalpies by 0.06 eV per atom and volumes by 1.6% on average. Its competing phases and elements may have used any of our builds. Put on one zero, their energies agreed within 0.13 meV per atom in nine of ten, but about one magnetic run in fifty ended in another state."}, "notes": ["A learned potential took the relaxation's first steps, and DFT finished it. No distortion of lower symmetry was looked for, except any that an order of spins or orbitals brings, so the crystal may be unstable against one.", "The hull is built from a list of measured and predicted phases of these elements, in the same method. Most of those were relaxed by a learned potential and then loosely by DFT, which in a few left the potential's cell as it was.", "In our tests the cohesive energies of 22 transition metals missed by 0.4 eV per atom on average, and a compound carries its elements' errors in proportion.", "The states at the Fermi level are averaged over about 0.1 eV.", "A label such as Sc1 counts that element's sites, in the structure's order.", "The formation energy is relative to hcp Sc (ferromagnetic in r²SCAN, unlike the real metal; the moments lower that metal by about 40 meV per Sc atom), tetragonal In and O₂ molecules."], "caution": "Some of these results are doubtful; see the notes after them.", "structure": {"cell": {"a": 10.659, "b": 6.367, "c": 7.697, "beta": 133.25}, "sites": [["Sc", "2a", 0, 0, 0], ["Sc", "2a", 0.4327, 0, 0.338], ["Sc", "4b", 0.163, 0.2535, 0.8235], ["Sc", "4b", 0.2549, 0.2458, 0.5111], ["In", "2a", 0.5039, 0, 0.9971], ["In", "2a", 0.9303, 0, 0.3444], ["O", "2a", 0.1968, 0, 0.0114], ["O", "2a", 0.7102, 0, 0.6702]], "relaxed_in": "r²SCAN", "before_relaxation": {"source": "a calculated one from the Alexandria database", "space_group": "Cm", "cell": {"a": 10.696, "b": 6.414, "c": 7.731, "beta": 133.25}, "sites": [["Sc", "2a", 0, 0, 0], ["Sc", "2a", 0.4309, 0, 0.3382], ["Sc", "4b", 0.164, 0.2545, 0.8232], ["Sc", "4b", 0.2538, 0.2454, 0.5087], ["In", "2a", 0.5029, 0, 0.9958], ["In", "2a", 0.9301, 0, 0.3432], ["O", "2a", 0.1945, 0, 0.0073], ["O", "2a", 0.7098, 0, 0.6687]]}}, "values": {"formation_energy_eV_per_atom": -1.521, "energy_above_hull_meV_per_atom": 90, "cohesive_energy_eV_per_atom": 4.99, "band_gap_eV": 0.0, "states_at_fermi_level_per_eV_per_atom": 0.52, "unenhanced_sommerfeld_coefficient_mJ_per_K2_per_mol_of_atoms": 1.22, "density_g_per_cm3": 4.64, "volume_Å3_per_atom": 19.02, "magnetic_order": "ferromagnetic", "kind_of_order_is_decided_in_this_method": false, "net_moment_μB_per_formula_unit": 0.32, "dimensions_of_bonding": 3, "is_polar": true, "nearest_neighbours_Å": {"Sc–O": 1.99, "Sc–In": 3.13}, "neighbours": {"Sc1": "2 O at 2.04 and 2.29 Å (128° apart), 9 Sc at 3.18 to 3.41 Å and 3 In (2 at 3.18 and 1 at 3.21 Å)", "Sc2": "2 O at 1.99 and 2.22 Å (170° apart), 9 Sc at 3.14 to 3.41 Å and 3 In (2 at 3.18 and 1 at 3.19 Å)", "Sc3": "2 O at 2.03 and 2.22 Å (161° apart), 4 In at 3.13 to 3.32 Å and 8 Sc at 3.14 to 3.31 Å", "Sc4": "1 O at 2.27 Å, 8 Sc at 3.13 to 3.36 Å and 4 In at 3.14 to 3.32 Å", "In1 and In2": "11 Sc at 3.13 to 3.32 Å and 1 In at 3.34 Å", "O1": "4 Sc (1 at 1.99, 2 at 2.03 and 1 at 2.04 Å) [OSc₄ tetrahedron, angles 105 to 115°]", "O2": "6 Sc (3 at 2.22, 2 at 2.27 and 1 at 2.29 Å) [OSc₆ octahedron]"}, "lowest_mixture_of_other_formulas": [{"formula": "Sc9In3O2", "space_group": "P-3m1", "share_of_atoms": 0.56, "formation_energy_eV_per_atom": -1.251, "structure_is_from": "Alexandria"}, {"formula": "Sc2In", "space_group": "P6_3/mmc", "share_of_atoms": 0.24, "formation_energy_eV_per_atom": -0.477, "structure_is_from": "the Materials Project"}, {"formula": "Sc2O3", "space_group": "Ia-3", "share_of_atoms": 0.2, "formation_energy_eV_per_atom": -3.857, "structure_is_from": "the Materials Project"}], "energy_above_that_mixture_meV_per_atom": 65}, "notes_on_the_results": {"notes": ["Another state ties with parallel spins, which are shown by convention.", "The crystal lies 90 meV per atom above another structure of this formula, one from OQMD in space group Pm-3m. That structure has a formation energy of −1.612 eV per atom and 17.4 Å³ per atom, and is listed with 5 atoms in its primitive cell. On its own mesh of k-points, that structure's gap is zero in r²SCAN.", "The magnetic order is undecided, since the lowest states are too close to rank with confidence. DFT often gives a metal weak moments that the real one lacks, so this one's may not be real."]}, "run_times": {"relaxation_and_ground_state": ["The learned potential PET-MAD, first guess at the structure, which DFT may not use (10 atoms): 11 s on 4 vCPUs (Intel Xeon).", "r²SCAN single point, 2 runs (10 atoms): 26 s (180 k-points, light settings) and 43 s (45 k-points, spin-polarised) on 4 vCPUs (Intel Xeon).", "r²SCAN single point, 13 runs: from 10 s (10 atoms, 500 k-points) to 4.0 min (20 atoms, 250 k-points, spin-polarised) on 16 vCPUs, summing to 14 min.", "r²SCAN relaxation, 2 runs (10 atoms, 192 k-points): 34 s (5 steps) and 2.1 min (spin-polarised, 6 steps) on 16 vCPUs (Intel Xeon).", "r²SCAN single point with band energies (10 atoms, 500 k-points, bands at 339 k-points, spin-polarised): 1.9 min on 16 vCPUs (Intel Xeon).", "Together these used 5.1 vCPU-hours."]}}